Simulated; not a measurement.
{"formula": "Sc2Pd2Al3", "space_group": "C2/m", "property": "plasma frequency and Fermi velocity", "method": {"name": "r²SCAN", "program": "The DFT code and BoltzTraP2 26.3.1", "known_error": "In our tests on 28 metals, its plasma frequencies missed the measured ones by 13% in the median and were mostly too high, most of all in the magnets Fe and FeSn, at 1.7 and 2.6 times the measured."}, "notes": ["BoltzTraP2 interpolated the bands from 1326 irreducible k-points. The sums over the Fermi surface are at 300 K, without spin–orbit coupling. The plasma frequency is Drude's, unscreened. All electrons are taken to have one mean free path λ, which isn't calculated. Correlations that make electrons heavier are left out."], "values": {"plasma_frequency_eV": 3.93, "rms_fermi_velocity_1e5_m_per_s": 4.23, "resistivity_times_mean_free_path_1e-16_ohm_m2": 15.2, "lowest_plasma_frequency_eV": 2.84, "highest_plasma_frequency_eV": 4.5, "resistivity_times_mean_free_path_along_best_axis_1e-16_ohm_m2": 12.0, "resistivity_times_mean_free_path_along_worst_axis_1e-16_ohm_m2": 26.0}, "structure": {"cell": {"a": 9.578, "b": 4.216, "c": 6.565, "beta": 112.93}, "sites": [["Sc", "4i", 0.3527, 0, 0.2217], ["Pd", "4i", 0.3631, 0, 0.7871], ["Al", "2a", 0, 0, 0], ["Al", "4i", 0.1229, 0, 0.444]], "relaxed_in": "r²SCAN", "starting_structure": "a calculated one from the Alexandria database"}, "ground_state": {"method": "r²SCAN", "program": "dft", "energy_above_hull_meV_per_atom": 46, "magnetic_order": "none"}, "notes_on_the_results": {"notes": ["The plasma frequency is 4.50 eV along b, 4.25 at 4° from a and 2.84 at 4° from the normal to the ab plane, with a root mean square of 3.93. On their own k-mesh, these sums have 0.58 states per eV and atom at the Fermi level.", "The resistivity times λ is 12.0 × 10⁻¹⁶ Ω m² at 4° from a, 13.2 along b and 26.0 at 4° from the normal to the ab plane, with a harmonic mean of 15.2."]}, "run_times": {"this_property": ["r²SCAN single point with band energies, 5 runs (7 atoms, 400 k-points): from 8 s (bands at 184 k-points) to 14 s (bands at 1,326 k-points) on 16 vCPUs (AMD EPYC), summing to 52 s.", "BoltzTraP2, band interpolation and Boltzmann transport, 3 runs (7 atoms, 5 bands): from 7 s (184 irreducible k-points) to 14 s (1,326 irreducible k-points) on 4 vCPUs (AMD EPYC), summing to 28 s.", "Together these used 16 vCPU-minutes."]}}